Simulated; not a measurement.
{"formula": "BaHfSi3O9", "space_group": "P-6c2", "property": "point defect", "of": {"defect": "N on O's site", "site": ["O", "6k", 0.4202, 0.2827, 0.25]}, "method": {"name": "r²SCAN supercell at one k-point, searched from several starting structures in PBEsol, relaxed in VASP, given its energies by single points in our DFT code, corrected for its size, and set against HSE06's band edges", "program": "VASP 6.6.1 for the supercells' structures, with our DFT code for their energies, our DFT code for the band edges and the permittivity, and pydefect 0.10.1 for the correction", "known_error": "Twenty-four acceptors' levels were 0.26 eV from measured ones on average, and mostly too deep; formation energies were 0.5 eV off for Schottky and Frenkel pairs, nearly all in halides, and a like calculation of neutral oxygen vacancies was 0.8 eV off. All those tests but the oxygen vacancies' had VASP's energies for the supercells, and not our DFT code's. The cells weren't relaxed again in our DFT code, which would usually change the energies only slightly. A capture's relaxation and emission peak are more sensitive to that."}, "notes": ["The remaining notes are on the crystal's structure and ground state.", "The gap in r²SCAN is typically 20 to 30% too narrow, by our tests."], "caution": "Some of these results are doubtful; see the notes after them.", "values": {"host_band_gap_eV": 6.48, "stable_charges": [0, -1], "further_charges_may_be_stable": true, "transition_levels": [{"charges": "0/-1", "above_valence_band_eV": 2.57, "below_conduction_band_eV": 3.91}], "formation_energy_with_fermi_level_at_valence_band_top_eV": {"0": 2.37, "-1": 4.94}, "formation_energy_with_fermi_level_in_mid_gap_eV": 1.7, "growth_for_these_energies": {"favours_the_defect": "most", "chemical_potentials_from_elements_at_0_K_eV": {"N": -1.03, "O": -3.85}, "in_equilibrium_with": ["N₂ gas at 1000 K and 1 bar", "solid HfO₂ from the Materials Project", "solid Si₂ON₂ from the Materials Project", "solid Ba₃Si₆O₉N₄ from the Materials Project"]}, "unpaired_electrons": {"0": 1, "-1": 0}, "capture_of_a_carrier": {"charge_before": 0, "captures": "electron", "zero_phonon_line_eV": 3.9, "relaxation_energy_eV": 1.4, "mean_phonon_energy_meV": 85, "huang_rhys_factor": null, "classical_barrier_to_nonradiative_capture_eV": null, "emission_peak_if_radiative_eV": 2.5, "emission_width_at_300_K_eV": 0.84}}, "structure": {"cell": {"a": 6.772, "c": 10.021}, "sites": [["Ba", "2a", 0, 0, 0], ["Hf", "2c", "1/3", "2/3", 0], ["Si", "6k", 0.4443, 0.0529, 0.25], ["O", "6k", 0.4202, 0.2827, 0.25], ["O", "12l", 0.0869, 0.4081, 0.1165]], "relaxed_in": "r²SCAN", "starting_structure": "a calculated one from the Materials Project"}, "ground_state": {"method": "r²SCAN", "program": "our DFT code", "energy_above_hull_meV_per_atom": 0, "magnetic_order": "none"}, "notes_on_the_results": {"notes": ["Charges from +1 to −1 were calculated, in a supercell of 84 atoms whose images lie 10.0 Å apart. There, at one mean-value k-point, away from Γ, VASP relaxed ten defect structures with PBEsol, and then, with r²SCAN, the best at each charge that the defect held. A relaxation stops, often at its first step in the second functional, once it is predicted to gain under 4 meV more in the first or 8 meV in the second, and that gain is counted. One that runs out of steps may have up to 50 meV left. The size correction (after Kumagai and Oba) uses a static permittivity of 8.5 to 8.9 by axis. Of two sites it is on the one that is lowest at a charge of −1, by 0.59 eV in PBEsol. Its other charges were started only there, and on another site its levels may differ.", "Aligned by the mean electrostatic potential, HSE06's valence-band top lies 0.81 eV below r²SCAN's, and its conduction-band bottom 0.36 eV above r²SCAN's, whose gap is 5.31 eV with the supercell's settings. These values leave out spin–orbit coupling, which hardly changes the ground state's gap. Unless it is said below, a deep level stays put while those edges move, so its depth changes by that edge's shift.", "The formation energies and levels are from single points in our DFT code with r²SCAN, at the same k-point, on the structures that VASP relaxed: the perfect cell's and the defect's at charges of +1, 0 and −1. The elements' energies are our DFT code's too, as the chemical potentials are. The structures, the spins, the orbitals that decide which states count and the relaxation that follows a capture are VASP's. So are r²SCAN's own gap and band edges above, and the energy by which the perfect crystal traps a carrier, which therefore compares only roughly with the energies here.", "At a charge of −1, it has 2 Si at 1.66 Å, where O had 2 Si at 1.64 Å. At a charge of 0, with one unpaired electron and 75% of the atoms' spin on one N, it has 2 Si at 1.73 Å, where O had 2 Si at 1.64 Å. At a charge of +1, it has 2 Si at 1.73 Å, where O had 2 Si at 1.64 Å.", "At a charge of 0 the defect can capture an electron from the conduction-band bottom, which frees 3.90 eV. The atoms then move, by 4.4 amu^½ Å in mass-weighted distance, and give 1.40 eV to phonons, so the emission peaks at 2.50 eV. Of that relaxation, 0.46 eV is the correction for the cell's size, mostly for the ions' polarisation beyond it. The motion and its forces are only those within the cell. By the forces that set off that motion, the phonons' mean energy is 85 meV. That makes the band 0.81 eV wide at half its height in the cold, and 0.84 eV at 300 K. The classical barrier to capture and the Huang–Rhys factor are too sensitive to the small forces that were left on the initial structure to be given. Any error in HSE06's gap passes into these energies. Stiff modes rule the phonons' mean energy, and far softer ones the atoms' motion, so a Huang–Rhys factor made from that energy couldn't be trusted. The electron is taken from its band's edge, though by this method it first traps itself in this crystal, by 0.24 eV, which would lower the zero-phonon line by as much. In our tests in GaN, this method's emission peaks were 0.15 to 0.9 eV too low.", "At a charge of +1, but for the move of the valence-band top to HSE06's, holes are bound hardly more deeply than in the perfect crystal, if at all, and may lie on the host. So that charge isn't counted. Whether a charge more positive than 0 is stable isn't known, since that turns on an energy that this method can't give.", "These numbers aren't settled, and are only for information. With the Fermi level at the valence-band top, the formation energy came out at 2.10 eV at a charge of +1. Counted from the valence-band top, the runs put the level (+1/0) at 0.27 eV.", "N₂ and O₂ are taken as no richer than at 1000 K and 1 bar, and all else is at 0 K. With the Fermi level less than 1.54 eV below the conduction-band bottom its energy is below zero, so it would form until it had pushed the Fermi level back.", "Only the nearest neighbours are listed, so longer bonds may be left out. HSE06 often makes so wide a gap too narrow, by a few tenths of an eV or, in the widest, by over 2 eV, so levels may lie further from one edge or both than is given, and one just inside the true gap may be missed. The edges' error also passes into the formation energies of charged states, and of those with a shallow or localised carrier."]}, "run_times": {"this_property": ["Our DFT code, r²SCAN single point, 5 runs: from 12 s (28 atoms, 48 k-points) to 92 s (84 atoms, 1 k-point, charged cell) on 4 vCPUs, summing to 4.7 min.", "Our DFT code, HSE06 single point with band energies (28 atoms, 18 k-points, bands at 1 k-point): 69 s on 16 vCPUs (AMD EPYC).", "Our DFT code, r²SCAN single point with band energies (28 atoms, 75 k-points, bands at 4 k-points): 25 s on 4 vCPUs (AMD EPYC).", "Our DFT code, r²SCAN DFPT Γ-point phonons, permittivity and Born charges with their ground state (28 atoms, 48 k-points, further k-points of its own for the field's response): 93 s on 16 vCPUs (AMD EPYC).", "pydefect, finite-size charge corrections, 11 runs: 2 to 3 s each on 4 vCPUs (AMD EPYC), summing to 23 s.", "Its runs, timed or not, include those on the perfect crystal, and any on an element, but not those behind its hull of competing phases."]}}